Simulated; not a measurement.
{"formula": "Sr5AuZn2", "space_group": "I4/mcm", "property": "Bader charges", "method": {"name": "r²SCAN, with Bader's analysis of the density", "program": "our DFT code", "known_error": "In our tests on over 100 crystals, our DFT code's and VASP's mean charges of an element differed by 0.01 e in the median, and by about 0.3 e at most, in perchlorates, where our DFT code's match a calculation with all the electrons."}, "notes": ["Sites are numbered by element in the order of the structure's list, and are given only where an element's atoms differ by 0.05 e or more.", "A Bader charge is not an oxidation state: in a salt it's usually smaller, and in an alloy it also counts how the atoms share the space.", "Our own script averages the atoms' charges, and gives any maximum of the density on a bond between two like atoms of a non-metal or metalloid to those atoms.", "Electrons between the atoms, as in an electride, count as an atom's unless the density has a maximum there.", "The values leave out spin–orbit coupling."], "values": {"mean_charges_e": {"Sr": 1.13, "Au": -2.5, "Zn": -1.5}, "charges_of_unlike_sites_e": {"Sr1": 1.09, "Sr2": 1.14}, "mean_basin_volumes_Å3": {"Sr": 26.2, "Au": 59.3, "Zn": 41.3}, "electrons_outside_the_atoms_per_formula_unit": 0.16}, "structure": {"cell": {"a": 7.955, "c": 17.478}, "sites": [["Sr", "4c", 0, 0, 0], ["Sr", "16l", 0.1791, 0.6791, 0.1501], ["Au", "4a", 0, 0, 0.25], ["Zn", "8h", 0.3919, 0.8919, 0]], "relaxed_in": "r²SCAN", "starting_structure": "a calculated one from the Alexandria database"}, "ground_state": {"method": "r²SCAN", "program": "our DFT code", "energy_above_hull_meV_per_atom": 28, "magnetic_order": "none"}, "notes_on_the_results": {"notes": ["The density has maxima away from the nuclei, whose 0.16 electrons per formula unit belong to no atom."]}, "run_times": {"this_property": ["Our DFT code, r²SCAN single point with Bader charges (16 atoms, 200 k-points): 14 s on 16 vCPUs (AMD EPYC)."]}}